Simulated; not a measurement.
{"formula": "NdZnSn", "space_group": "P6_3/mmc", "property": "surface energy and work function", "of": {"face": "(1 0 -1 0)", "termination": "half a plane of Nd, with ZnSn at 1.31 Å beneath it as cut"}, "method": {"name": "r²SCAN on a slab", "program": "our DFT code", "known_error": "In our r²SCAN tests, work functions were 0.2 eV too low on average and up to 0.7 (37 faces of 16 crystals), and five elements' mean surface energies within 21% of measurement; compounds' are untested."}, "notes": ["The surface stress is rough: in our test on one face of a metal, it went from 0.8 to 1.9 N/m with the mesh and the thickness.", "The cut leaves half of one plane on each side, and a face that ends in a whole plane can have very different values.", "The cut breaks 18.5 Nd–Zn (3.04 to 3.71 Å), 13.2 Nd–Sn (3.26 to 3.44 Å) and 5.3 Zn–Sn (2.70 Å) bonds per nm², for the two new faces together.", "The slab is bare and stoichiometric. A learned potential (PET-OMat) chose its cut and starting positions, from which r²SCAN relaxed it. A reconstruction may have been missed, and no other thickness was tried.", "The values leave out spin–orbit coupling.", "The remaining notes are on the crystal's structure and ground state.", "Nd is calculated as trivalent, with its 4f electrons held in the core, so their moment and levels are left out. Its PAW file is pslibrary's, regenerated with an added f projector that was set by agreement with VASP.", "The ground state's values with spin–orbit coupling are our DFT code's without it, plus the changes that VASP finds in r²SCAN, since our DFT code can't add it with our PAW files that hold 4f electrons in the core."], "structure": {"cell": {"a": 4.525, "c": 16.768}, "sites": [["Nd", "2a", 0, 0, 0], ["Nd", "2b", 0, 0, 0.25], ["Zn", "4f", "1/3", "2/3", 0.1571], ["Sn", "4f", "1/3", "2/3", 0.6164]], "relaxed_in": "r²SCAN", "starting_structure": "a calculated one from the Materials Project", "slab": {"atoms": 36, "thickness_A": 11.8, "surface_cell": {"a": 4.53, "b": 16.77, "gamma": 90.0}}}, "values": {"surface_energy_J_per_m2": 1.37, "work_function_eV": 3.09, "tensile_surface_stress_averaged_over_directions_N_per_m": 0.9, "outer_atoms_move_out_from_slab_middle_A": {"Nd": -0.3}}, "ground_state": {"method": "r²SCAN", "program": "our DFT code", "energy_above_hull_meV_per_atom": 0, "magnetic_order_without_4f_moments": "none"}, "notes_on_the_results": {"notes": ["Another cut of this face gives 1.36 J/m²."]}, "run_times": {"this_property": ["The learned potential PET-OMat, first guess at the structure, which DFT may not use (12 atoms): 14 s on 4 vCPUs (AMD EPYC).", "The learned potential PET-OMat, screening and relaxations of candidate slabs, 3 runs (at most 112 atoms): from 26 s (1 face) to 6.8 min (14 faces) on 16 vCPUs, summing to 8.1 min.", "Our DFT code, r²SCAN relaxation in a fixed cell, 6 runs (cell with vacuum): from 14 s (12 atoms, 64 k-points, 5 steps) to 2.7 min (48 atoms, 16 k-points, 6 steps) on 16 vCPUs, summing to 7.6 min.", "Our DFT code, r²SCAN single point, 8 runs: from 21 s (24 atoms, 336 k-points) to 1.8 min (36 atoms, 48 k-points, cell with vacuum) on 16 vCPUs, summing to 7.2 min.", "Our DFT code, r²SCAN single point, 2 runs (12 atoms): 35 s (576 k-points) and 53 s (144 k-points, cell with vacuum) on 4 vCPUs (Intel Xeon).", "Together these used 6.2 vCPU-hours.", "These runs were for 6 cuts of its faces together."]}}